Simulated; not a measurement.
{"formula": "Mg2Au3Zn2", "space_group": "Cmmm", "property": "plasma frequency and Fermi velocity", "method": {"name": "r²SCAN", "program": "The DFT code and BoltzTraP2 26.3.1", "known_error": "In our tests on 28 metals, its plasma frequencies missed the measured ones by 13% in the median and were mostly too high, most of all in the magnets Fe and FeSn, at 1.7 and 2.6 times the measured."}, "notes": ["BoltzTraP2 interpolated the bands from 818 irreducible k-points. The sums over the Fermi surface are at 300 K, without spin–orbit coupling. The plasma frequency is Drude's, unscreened. All electrons are taken to have one mean free path λ, which isn't calculated. Correlations that make electrons heavier are left out."], "structure": {"cell": {"a": 3.043, "b": 23.452, "c": 3.366}, "sites": [["Mg", "4i", 0, 0.0719, 0], ["Au", "2c", 0.5, 0, 0.5], ["Au", "4j", 0, 0.3561, 0.5], ["Zn", "4i", 0, 0.2063, 0]], "relaxed_in": "r²SCAN", "starting_structure": "a calculated one from the Alexandria database"}, "values": {"plasma_frequency_eV": 7.55, "rms_fermi_velocity_1e5_m_per_s": 12.2, "resistivity_times_mean_free_path_1e-16_ohm_m2": 11.0, "lowest_plasma_frequency_eV": 7.1, "highest_plasma_frequency_eV": 8.09, "resistivity_times_mean_free_path_along_best_axis_1e-16_ohm_m2": 9.58, "resistivity_times_mean_free_path_along_worst_axis_1e-16_ohm_m2": 13.2}, "ground_state": {"method": "r²SCAN", "program": "dft", "energy_above_hull_meV_per_atom": 55, "magnetic_order": "none"}, "notes_on_the_results": {"notes": ["The plasma frequency is 8.09 eV along a, 7.43 along c and 7.10 along b, with a root mean square of 7.55. On their own k-mesh, these sums have 0.25 states per eV and atom at the Fermi level.", "The resistivity times λ is 9.58 × 10⁻¹⁶ Ω m² along a, 10.8 along c and 13.2 along b, with a harmonic mean of 11.0."]}, "run_times": {"this_property": ["r²SCAN single point with band energies (7 atoms, 560 k-points, bands at 128 k-points): 19 s on 4 vCPUs (AMD EPYC).", "r²SCAN single point with band energies, 4 runs (7 atoms, 560 k-points): from 11 s (bands at 417 k-points) to 13 s (bands at 320 k-points) on 16 vCPUs (AMD EPYC), summing to 49 s.", "BoltzTraP2, band interpolation and Boltzmann transport, 3 runs (7 atoms, 5 bands): from 8 s (417 irreducible k-points) to 13 s (818 irreducible k-points) on 4 vCPUs, summing to 33 s.", "Together these used 17 vCPU-minutes."]}}